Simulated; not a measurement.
{"material": "amorphous As₁₀Ge₆Te₇₆Se₈", "nominal_atomic_percent": {"As": 10.0, "Ge": 6.0, "Se": 8.0, "Te": 76.0}, "how_its_cells_were_made": "A learned potential (a NEP) cooled 6 melts of about 100 atoms (starting temperature 1200 K) at 0.7 K/ps, under 0.3 GPa, and another, PET-MAD, annealed them. VASP, in r²SCAN+rVV10 without spin, then relaxed each glass's atoms and volume at 0 K. The melts were cooled under a load, which was chosen to bring six trial glasses near their measured densities. So fast a quench leaves more disorder than a real glass has, and the composition may really crystallise or unmix.", "cell": "Number 5 of 6. One cell's values scatter about the glass's.", "atoms_in_the_cell": {"As": 10, "Ge": 6, "Se": 8, "Te": 76}, "structure": {"method": "A learned potential's quench, last relaxed in r²SCAN+rVV10 by our DFT code.", "cubic_cell_side_angstrom": 15.197, "positions_angstrom": {"As": [[8.73, 14.84, 4.39], [1.94, 4.99, 9.21], [11.06, 0.45, 3.68], [9.19, 7.76, 3.11], [6.95, 5.39, 14.78], [5.69, 4.13, 6.41], [10.68, 4.9, 13.45], [14.44, 6.91, 1.09], [2.05, 0.12, 9.88], [8.06, 1.71, 5.56]], "Ge": [[4.62, 7.65, 7.35], [14.2, 4.69, 3.86], [8.12, 6.41, 7.03], [0.63, 6.59, 6.43], [1.26, 11.78, 1.36], [12.8, 8.08, 4.08]], "Se": [[4.34, 6.98, 9.65], [3.89, 5.72, 6.09], [14.32, 11.59, 0.3], [13.92, 9.12, 2.14], [7.49, 5.15, 5.08], [12.2, 5.92, 3.23], [0.49, 6.86, 8.92], [11.82, 1.23, 5.79]], "Te": [[1.06, 9.99, 3.3], [0.33, 11.57, 11.39], [10.68, 6.81, 7.01], [12.42, 15.0, 0.32], [6.7, 2.92, 2.53], [11.88, 7.2, 12.87], [14.67, 6.04, 12.45], [14.02, 4.48, 6.4], [7.04, 9.14, 2.6], [13.38, 0.3, 11.14], [12.86, 4.87, 9.88], [8.92, 4.57, 1.52], [1.24, 14.13, 2.66], [3.85, 15.15, 2.49], [10.74, 9.71, 4.01], [6.98, 8.72, 6.99], [0.14, 2.93, 8.91], [1.78, 13.32, 5.71], [3.97, 10.13, 4.41], [9.38, 10.05, 9.9], [2.8, 8.93, 10.35], [3.03, 9.71, 7.05], [13.56, 9.72, 10.51], [4.81, 6.73, 13.36], [8.76, 9.88, 14.18], [2.07, 4.73, 11.84], [6.89, 4.81, 8.7], [10.23, 9.66, 7.16], [1.0, 6.12, 2.94], [10.41, 11.44, 0.67], [14.14, 3.77, 0.19], [10.09, 14.04, 14.39], [3.48, 15.17, 14.19], [0.39, 2.12, 11.63], [11.45, 11.57, 10.88], [7.36, 0.51, 11.53], [8.2, 1.03, 8.18], [7.85, 12.14, 12.52], [1.73, 3.7, 0.1], [10.03, 14.22, 9.07], [9.27, 1.69, 13.59], [3.08, 2.33, 3.72], [5.77, 12.41, 4.65], [8.37, 11.82, 2.69], [10.12, 7.62, 0.67], [5.62, 6.47, 2.54], [14.14, 13.51, 13.81], [2.86, 11.21, 14.6], [5.62, 3.07, 14.74], [11.18, 3.15, 11.5], [6.7, 8.41, 12.08], [11.19, 7.11, 10.11], [4.96, 10.52, 11.38], [10.09, 12.82, 6.71], [14.77, 13.6, 9.62], [12.49, 13.4, 3.45], [0.6, 7.9, 14.29], [3.02, 13.16, 8.49], [6.67, 12.27, 7.21], [1.01, 1.03, 14.77], [3.83, 7.41, 0.71], [2.32, 2.2, 6.43], [12.87, 12.85, 6.16], [3.16, 13.8, 11.69], [5.52, 14.68, 8.17], [10.74, 2.62, 0.8], [7.54, 0.34, 2.08], [10.21, 3.21, 5.41], [4.04, 2.08, 9.41], [5.27, 11.6, 0.7], [0.25, 0.29, 6.27], [13.99, 8.59, 6.26], [8.3, 5.49, 12.46], [6.35, 13.61, 14.36], [14.05, 2.42, 2.64], [5.77, 2.73, 11.64]]}}, "density": {"method": "The volume that VASP's r²SCAN+rVV10 gave after the learned potential's quench.", "known_error": "It was about 4% under the measured density in 32 chalcogenide glasses and films.", "g_per_cm3": 5.45}, "thermal_conductivity": {"method": "Calculated by the harmonic theory of Allen and Feldman, in r²SCAN+rVV10 without spin, by our plane-wave PAW DFT code. That relaxed the cell's atoms again at its volume, to 0.003 eV/Å, and found its force constants by perturbation theory, at 300 eV and Γ. They were interpolated to 4×4×4 wavevectors. The long-ranged forces of the Born charges are left out in this cell, where the filled and empty levels at that k-point, which may be a defect's, lie within 0.5 eV, and the levels there are smeared by 0.05 eV. A mode's diffusivity sums its couplings to the others by the heat flux, and we gave that sum's delta function a Gaussian's standard deviation of 0.27 meV, which is four spacings of the lower half of the modes. The modes have Bose–Einstein statistics, and the structure is frozen at every temperature. Anharmonicity, the long free paths of sound waves, any electrons' heat and a film's interfaces are left out.", "known_error": "It usually reads low, and it failed its check on changes. For about 35 chalcogenide glasses and films at room temperature, it gave a median of about 0.75 of the measured value, and 0.6 to 1.15 for eight in ten. Most bulk selenides read about 0.7, as did Ge₂Sb₂Te₅, the best-measured film, while one laboratory's films and two Te-rich glasses mostly read high. It followed the changes among bulk Ge–Ga–Se glasses, but among like tellurides it did worse than assuming none. Other temperatures are unchecked, and many such glasses soften or crystallise below 600 K.", "cautions": ["Some of these results are doubtful; see the notes after them."], "at_300_k_w_per_m_k": 0.131, "along_x_y_and_z_at_300_k_w_per_m_k": [0.122, 0.137, 0.135], "by_temperature_w_per_m_k": {"100 K": 0.125, "150 K": 0.129, "200 K": 0.13, "250 K": 0.131, "300 K": 0.131, "400 K": 0.132, "500 K": 0.132, "600 K": 0.132}, "notes_on_the_results": {"cautions": ["In this cell, some interpolated modes away from Γ are imaginary, and are left out."]}}, "run_times": ["r²SCAN+rVV10 relaxation, perturbation theory and Allen–Feldman sums in our DFT code (100 atoms): 3,179 s on 16 vCPUs (AMD EPYC)."]}